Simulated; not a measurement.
{"formula": "Ra3Ti2S7", "space_group": "I4/mmm", "property": "electric field gradients and quadrupole couplings", "method": {"name": "r²SCAN+rVV10", "program": "dft", "known_error": "In our tests on 74 crystals, 83 quadrupole couplings of various elements lay typically 10% from the measured ones, and within 25% four times in five, though small ones can be far off."}, "notes": ["The gradients are for atoms at rest. Vzz is the tensor's principal value of largest size. A coupling is the size of eQVzz/h, for the isotope's tabulated quadrupole moment Q (Stone, IAEA, INDC(NDS)-0833, 2021). A site's number counts its element's sites in the structure's order.", "We haven't compared a gradient at Ra1 and Ra2 with measurement, so the known error doesn't cover it.", "The values leave out spin–orbit coupling.", "The remaining notes are on the crystal's structure and ground state.", "Nearly all the compounds of Ra from which the hull is built are copies of like elements' compounds, so a missing competing phase is likelier than usual."], "caution": "The crystal's structure or ground state is in some doubt; see the notes after the results.", "structure": {"cell": {"a": 4.823, "c": 25.694}, "sites": [["Ra", "2a", 0, 0, 0], ["Ra", "4e", 0, 0, 0.1818], ["Ti", "4e", 0, 0, 0.403], ["S", "2b", 0, 0, 0.5], ["S", "4e", 0, 0, 0.3081], ["S", "8g", 0, 0.5, 0.0943]], "relaxed_in": "r²SCAN+rVV10", "starting_structure": "a guess, made by putting other elements into another crystal's structure, with its cell estimated from like compounds, by learned potentials and a fit to DFT's volumes"}, "values": {"sites": {"Ra1": {"Vzz_1e21_V_per_m2": 3.98, "asymmetry": 0.0}, "Ra2": {"Vzz_1e21_V_per_m2": -3.17, "asymmetry": 0.0}, "Ti": {"Vzz_1e21_V_per_m2": -0.54, "asymmetry": 0.0, "Vzz_axis": "along c (towards a neighbouring S)", "isotope": "49Ti", "quadrupole_coupling_size_MHz": 3.23, "highest_NQR_line_MHz": 0.693}, "S1": {"Vzz_1e21_V_per_m2": 5.65, "asymmetry": 0.0, "isotope": "33S", "quadrupole_coupling_size_MHz": 9.48, "highest_NQR_line_MHz": 4.74}, "S2": {"Vzz_1e21_V_per_m2": 2.74, "asymmetry": 0.0, "isotope": "33S", "quadrupole_coupling_size_MHz": 4.59, "highest_NQR_line_MHz": 2.3}, "S3": {"Vzz_1e21_V_per_m2": 4.68, "asymmetry": 0.16, "isotope": "33S", "quadrupole_coupling_size_MHz": 7.86, "highest_NQR_line_MHz": 3.95}}}, "ground_state": {"method": "r²SCAN+rVV10", "program": "dft", "energy_above_hull_meV_per_atom": 42, "magnetic_order": "none"}, "notes_on_the_results": {"notes": ["The remaining notes are on the crystal's structure and ground state.", "In r²SCAN+rVV10, a gap as narrow as this crystal's is often half the real one, or less."]}, "run_times": {"this_property": ["r²SCAN+rVV10 single point with electric field gradients (12 atoms, 128 k-points): 23 s on 4 vCPUs (Intel Xeon)."]}}